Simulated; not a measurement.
{"formula": "Li3Pb2NpSe6", "space_group": "C2/m", "property": "electric field gradients and quadrupole couplings", "method": {"name": "r²SCAN+rVV10", "program": "dft", "known_error": "In our tests on 74 crystals, none a known magnet or with a U, 83 quadrupole couplings lay typically 10% from the measured ones, but small ones can be far off, and in four salts with nearly degenerate d orbitals Fe's Mössbauer splittings were mostly 1.6 to 3 times too large."}, "notes": ["The gradients are for atoms at rest. Vzz is the tensor's principal value of largest size. A coupling is the size of eQVzz/h, for the isotope's tabulated quadrupole moment Q (Stone, IAEA, INDC(NDS)-0833, 2021). A site's number counts its element's sites in the structure's order.", "Spin–orbit coupling is left out, which can move the gradients at and beside Pb and Np. In our tests it moved some heavy elements' by next to nothing, and Bi's in Bi₂Se₃ by over half.", "We haven't compared a gradient at Pb with measurement, so the known error doesn't cover it.", "The gradients are those of the magnetic state, whose order, uneven filling of the orbitals or slight distortion can give a site a gradient or an asymmetry that the structure's symmetry forbids. Where it makes a site's atoms differ, the largest is given. An NQR line leaves out the hyperfine field of that order, which would split it.", "The remaining notes are on the crystal's structure and ground state.", "A partly filled 5f shell has several states in r²SCAN, and a calculation can end in one that is up to 0.1 eV per atom above the lowest, with another gap and another ranking of the magnetic orders.", "The ground state's moments on neptunium are the spins alone, without the orbital moments that spin–orbit coupling brings. The real moments on neptunium, and their order, may be quite different, or they may vanish.", "r²SCAN+rVV10 can give a metal moments that are too large, or that the real one lacks, and can choose the wrong order."], "caution": "Some of these results are doubtful; see the notes after them.", "structure": {"cell": {"a": 7.185, "b": 12.405, "c": 6.87, "beta": 110.78}, "sites": [["Li", "2a", 0, 0, 0], ["Li", "4g", 0, 0.3275, 0], ["Pb", "4h", 0, 0.1659, 0.5], ["Np", "2d", 0, 0.5, 0.5], ["Se", "4i", 0.2745, 0, 0.7609], ["Se", "8j", 0.247, 0.3425, 0.766]], "relaxed_in": "r²SCAN+rVV10", "starting_structure": "a calculated one from the Alexandria database"}, "values": {"sites": {"Li1": {"Vzz_1e21_V_per_m2": 0.07, "asymmetry": 0.12, "Vzz_axis": "at 84° to its shortest bond (to Se)", "isotope": "7Li", "quadrupole_coupling_size_MHz": 0.067, "highest_NQR_line_MHz": 0.034}, "Li2": {"Vzz_1e21_V_per_m2": 0.03}, "Pb": {"Vzz_1e21_V_per_m2": 1.87, "asymmetry": 0.29}, "Np": {"Vzz_1e21_V_per_m2": null}, "Se1": {"Vzz_1e21_V_per_m2": -10.9, "asymmetry": 0.1}, "Se2": {"Vzz_1e21_V_per_m2": -9.58, "asymmetry": 0.12}}}, "ground_state": {"method": "r²SCAN+rVV10", "program": "dft", "energy_above_hull_meV_per_atom": 48, "magnetic_order": "antiferromagnetic", "kind_of_order_is_decided_in_this_method": false}, "notes_on_the_results": {"notes": ["In 10²¹ V/m², Vzz comes out as −6.55 (asymmetry 0.57) at Np. That isn't given as a value, since the f shell may be partly filled, and this calculation can't be relied on for which of its orbitals are filled.", "At Pb, Se1 and Se2, a coarser mesh of k-points may change the gradient by up to a quarter, or by 0.04 × 10²¹ V/m² where it is small.", "At Li2 the asymmetry comes out as 0.68, with Vzz at 80° to its shortest bond (to Se), and 7Li's coupling and highest NQR line as 0.03 and 0.016 MHz. Only Vzz is given as a value, and it shows only that the gradient is near zero, since in a metal so small a one may be mostly the k-mesh's noise.", "The remaining notes are on the crystal's structure and ground state.", "The ground state's Fermi level lies about 0.4 eV below a gap of about 0.6 eV, with 2 holes between them for every 24 atoms. r²SCAN puts the filled 5f levels of neptunium too high and the empty ones too low, which can close a gap.", "Its orders lie further apart than couplings of spins could put them, mostly by their fillings of the 5f orbitals, so the order is in doubt."]}, "run_times": {"this_property": ["r²SCAN+rVV10 single point with electric field gradients (24 atoms, 400 k-points, spin-polarised): 68 min on 16 vCPUs (Intel Xeon).", "r²SCAN+rVV10 single point with electric field gradients (24 atoms, 168 k-points, spin-polarised): 14 min on 32 vCPUs (Intel Xeon).", "Together these used 26 vCPU-hours."]}}